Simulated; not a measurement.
{"material": "amorphous SiO₂/largely crystalline HfO₂ with an oxide layer of 75% W and 25% Na", "family": "dipole layers between amorphous silica and largely crystalline hafnia", "design": {"dopant": "W", "codopant": "Na", "share": 25}, "added_cations_1e14_per_cm2": {"Na": 1.81, "W": 5.44}, "method": "Learned potentials made this structure. NEP89 quenched the two films, and PET-MAD relaxed them, and then, with every mass set to 25 u, melted the middle of the stack at 5000 K, held it at 3200 K for 4.5 ps, cooled it to 1400 K in 9 ps and then to 100 K, and relaxed it. r²SCAN at 500 eV (PAW, Γ point, dipole correction) then relaxed it for up to 12 steps, towards 0.12 eV/Å. Atoms tagged 0 stayed where the potentials put them, and those tagged 2 moved as one body. The undoped stacks' and crystalline oxides' values were calculated beforehand in the DFT code, with the same PAW files. A threshold shift is the vacuum step of a blank, which is the same stack with a layer of HfO₂, less this stack's.", "check_against_measurements": "This method missed its check: for six elements, differences between mean shifts were 0.32 V off, where 0.25 was allowed and predicting no change gives 0.44. That supports a large change's direction, and not its size. The other quantities are unchecked. No measured shift was compared for Na. No measured shift was compared for W.", "limits": "There is no silicon channel, gate metal or fixed charge, and the layer was put at the interface by hand. The potentials have no explicit long-range electrostatics. PET-MAD's energies favour large dipoles more than r²SCAN's do, so it probably exaggerates differences between layers. The slab's free faces can set its gap. The melt's height is fixed by an assumed volume for each oxide, which the added thickness mostly repeats.", "note": "This is one small glass. Its step scatters from glass to glass by 0.6 to 1.2 V, depending on the layer, so only the mean of many is a prediction. A state's shares are as the DFT code divides it among the atoms, and another division would give other shares.", "zero_of_the_shifts": "The blank only adds HfO₂ to HfO₂, which should shift nothing, yet its vacuum step lies 0.26 ± 0.05 V from that of the stack with no layer, for an unknown cause. So the zero of these shifts is unsure by about that much, and those from the blank were mostly more negative than the measured ones.", "threshold_shift_of_all_cells_V": {"mean": -0.614, "standard_error": 0.08, "cells": 126, "mean_from_the_stack_with_no_layer": -0.355}, "r2SCAN": {"vacuum_step_hafnia_less_silica_eV": -1.222, "slab_gap_eV": 2.661, "highest_filled_state_shares": {"O": 0.94, "Si": 0.05, "Hf": 0.0, "W": 0.0, "Na": 0.01}, "lowest_empty_state_shares": {"O": 0.37, "Si": 0.01, "Hf": 0.04, "W": 0.58, "Na": 0.0}, "threshold_shift_V": -0.055, "largest_force_left_eV_per_angstrom": 0.335, "dopants": {"Na": {"effective_coordination_number": 3.69, "oxygen_bond_angstrom": 2.418, "share_of_its_oxygens_on_Si": 0.57, "share_of_its_oxygens_on_Hf": 0.29}, "W": {"effective_coordination_number": 4.64, "oxygen_bond_angstrom": 1.851, "share_of_its_oxygens_on_Si": 0.17, "share_of_its_oxygens_on_Hf": 0.59}}, "Si_O_Si_bridges": 45, "oxygens_on_one_Si": 6, "O_O_bonds": 0}, "structure_from_the_learned_potentials": {"cell_angstrom": [10.5, 10.5, 30.0], "elements": "O O O O O O Si O Si Si Si O O O O O Si Si Si O O O O O O Si Si Si O O O Si O O O O Si O O O O Si O O O O Si Si O O Si Si O O Si O O O O O Si Si Si Si O O O Si O O O Si O O Hf O O Hf Hf Hf O O O Hf O O O O Hf O O O Hf O O Hf O O O O Hf O Hf O O Hf O O O O O O Hf Hf Hf O Hf Hf O O O Hf Hf O Hf O O O Hf O Hf O O O O O O O O Hf Hf O O Hf W W W O W O Na O O O O O Na O O O O W O O O W O O O O O", "tags": "010001100100101110101101100111011110100001101111011100001100000110101010222211121121122122122121222111221222211122111111122211121211212121222211111111111111111111111111111", "positions_angstrom": [[2.609, 7.785, 8.222], [6.851, 5.088, 11.532], [5.663, 5.964, 8.439], [4.306, 8.141, 6.274], [8.296, 1.01, 6.11], [7.712, 7.775, 11.939], [9.091, 2.397, 10.917], [8.242, 5.737, 7.434], [5.286, 4.387, 8.373], [9.955, 4.458, 12.613], [10.488, 8.053, 6.388], [6.395, 3.799, 7.363], [3.214, 2.935, 11.522], [2.153, 3.563, 5.654], [5.335, 3.782, 9.851], [1.068, 9.686, 9.583], [2.306, 4.235, 11.414], [8.825, 5.439, 5.947], [1.286, 8.129, 9.117], [3.838, 4.085, 7.711], [4.757, 1.043, 10.29], [2.933, 5.635, 11.878], [0.274, 1.742, 5.944], [9.113, 3.033, 12.442], [5.549, 9.05, 12.545], [6.728, 1.001, 6.44], [0.624, 3.317, 6.188], [4.5, 8.382, 13.558], [7.852, 6.726, 9.687], [9.775, 0.925, 10.714], [6.477, 1.127, 8.068], [5.751, 0.194, 9.28], [0.956, 4.006, 12.254], [6.72, 9.822, 10.278], [5.681, 2.686, 12.186], [6.797, 8.0, 7.458], [0.862, 3.32, 9.238], [1.538, 8.068, 5.87], [9.853, 0.628, 8.138], [2.889, 5.972, 6.198], [6.051, 10.086, 6.017], [2.093, 7.027, 12.058], [1.373, 1.779, 9.372], [4.785, 4.361, 5.294], [3.809, 0.872, 12.856], [1.894, 4.372, 9.855], [4.36, 1.825, 11.673], [0.283, 0.576, 9.451], [9.567, 6.902, 5.65], [9.93, 3.414, 9.984], [7.0, 9.306, 11.854], [7.914, 6.32, 11.246], [9.976, 4.324, 5.618], [4.895, 9.647, 8.338], [7.15, 6.618, 8.251], [6.222, 2.207, 5.457], [2.278, 1.994, 14.875], [0.901, 6.926, 13.161], [7.487, 4.775, 5.184], [0.604, 3.731, 7.742], [3.409, 4.463, 6.177], [5.507, 8.925, 7.02], [6.265, 3.812, 5.743], [6.41, 3.608, 11.043], [3.227, 8.031, 12.602], [0.049, 7.833, 8.039], [7.556, 2.598, 10.47], [2.859, 7.511, 6.638], [9.327, 5.644, 11.686], [9.984, 9.557, 6.039], [7.908, 10.313, 12.652], [9.77, 0.587, 6.531], [8.834, 3.678, 22.801], [1.841, 8.929, 22.808], [7.084, 10.343, 23.287], [3.584, 1.283, 24.816], [9.059, 2.691, 18.739], [1.707, 9.003, 20.647], [1.964, 3.332, 20.624], [5.336, 2.43, 24.389], [1.199, 9.88, 18.876], [7.47, 5.788, 14.766], [3.59, 8.974, 24.767], [10.334, 1.056, 19.303], [1.894, 10.318, 16.113], [1.837, 6.207, 22.999], [7.087, 6.534, 24.811], [7.807, 7.817, 19.479], [7.086, 5.093, 23.285], [1.837, 3.679, 22.804], [2.016, 4.886, 19.146], [5.339, 3.676, 22.802], [3.585, 10.342, 23.29], [8.718, 10.27, 19.175], [8.836, 8.927, 22.805], [7.323, 9.197, 17.85], [0.087, 6.534, 24.813], [5.334, 0.956, 23.001], [7.086, 1.284, 24.811], [5.183, 7.117, 20.029], [1.345, 1.89, 16.731], [9.101, 5.227, 19.105], [8.835, 2.431, 24.386], [3.587, 3.725, 24.761], [1.319, 10.252, 13.396], [1.838, 7.678, 24.391], [1.836, 0.957, 23.0], [0.085, 1.285, 24.814], [3.588, 6.532, 24.812], [2.058, 5.478, 15.332], [7.25, 5.265, 17.398], [0.066, 2.392, 20.853], [0.086, 10.344, 23.289], [3.586, 5.093, 23.285], [8.951, 4.071, 17.197], [0.052, 10.246, 21.133], [5.357, 3.232, 20.639], [5.305, 9.064, 20.604], [7.208, 5.055, 20.984], [2.508, 7.232, 20.18], [0.835, 7.618, 18.037], [5.337, 7.679, 24.387], [1.836, 2.43, 24.389], [0.085, 8.975, 24.764], [6.934, 6.02, 19.208], [5.182, 4.756, 19.2], [7.19, 2.48, 20.898], [8.836, 0.954, 22.999], [0.385, 6.147, 19.501], [5.334, 8.928, 22.802], [8.838, 9.026, 20.731], [3.518, 9.851, 21.071], [5.337, 6.205, 22.996], [0.766, 8.076, 15.507], [7.084, 8.976, 24.761], [10.39, 0.599, 17.218], [7.086, 3.727, 24.763], [5.126, 4.794, 15.912], [0.083, 3.726, 24.76], [0.086, 5.094, 23.286], [8.837, 7.679, 24.39], [8.837, 6.206, 22.999], [7.042, 9.85, 21.26], [8.822, 3.584, 20.651], [0.518, 9.133, 17.074], [0.567, 6.216, 15.048], [2.665, 0.328, 14.286], [4.753, 1.832, 15.994], [6.12, 6.182, 15.757], [3.686, 6.483, 17.76], [7.459, 1.713, 13.765], [3.567, 4.804, 21.155], [5.713, 9.737, 18.859], [1.43, 7.414, 10.585], [10.459, 7.721, 20.646], [6.414, 7.58, 17.092], [9.884, 9.228, 12.749], [9.973, 4.948, 14.135], [5.758, 2.295, 18.632], [10.485, 3.157, 16.317], [10.099, 5.778, 16.539], [3.69, 5.962, 19.382], [7.487, 2.931, 16.2], [6.95, 0.283, 16.675], [0.191, 4.933, 21.134], [6.182, 1.903, 16.954], [5.126, 7.217, 14.484], [1.54, 2.204, 18.718], [9.261, 8.876, 16.946], [3.628, 2.27, 20.704], [3.937, 9.487, 14.632]]}, "structure_after_r2SCAN": {"cell_angstrom": [10.5, 10.5, 30.0], "elements": "O O O O O O Si O Si Si Si O O O O O Si Si Si O O O O O O Si Si Si O O O Si O O O O Si O O O O Si O O O O Si Si O O Si Si O O Si O O O O O Si Si Si Si O O O Si O O O Si O O Hf O O Hf Hf Hf O O O Hf O O O O Hf O O O Hf O O Hf O O O O Hf O Hf O O Hf O O O O O O Hf Hf Hf O Hf Hf O O O Hf Hf O Hf O O O Hf O Hf O O O O O O O O Hf Hf O O Hf W W W O W O Na O O O O O Na O O O O W O O O W O O O O O", "tags": "010001100100101110101101100111011110100001101111011100001100000110101010222211121121122122122121222111221222211122111111122211121211212121222211111111111111111111111111111", "positions_angstrom": [[2.609, 7.785, 8.222], [6.867, 5.124, 11.508], [5.663, 5.964, 8.439], [4.306, 8.141, 6.274], [8.296, 1.01, 6.11], [7.722, 7.804, 11.923], [9.129, 2.424, 10.942], [8.242, 5.737, 7.434], [5.286, 4.387, 8.373], [9.96, 4.558, 12.562], [10.488, 8.053, 6.388], [6.395, 3.799, 7.363], [3.201, 2.999, 11.504], [2.153, 3.563, 5.654], [5.367, 3.79, 9.845], [1.07, 9.698, 9.57], [2.33, 4.319, 11.4], [8.825, 5.439, 5.947], [1.278, 8.149, 9.084], [3.838, 4.085, 7.711], [4.752, 1.132, 10.18], [3.015, 5.717, 11.79], [0.274, 1.742, 5.944], [9.202, 3.088, 12.458], [5.619, 9.095, 12.64], [6.728, 1.001, 6.44], [0.624, 3.317, 6.188], [4.369, 8.481, 13.406], [7.851, 6.782, 9.669], [9.808, 0.955, 10.716], [6.477, 1.127, 8.068], [5.75, 0.208, 9.269], [0.999, 4.192, 12.301], [6.695, 9.878, 10.325], [5.662, 2.738, 12.156], [6.797, 8.0, 7.458], [0.889, 3.334, 9.235], [1.538, 8.068, 5.87], [9.853, 0.628, 8.138], [2.889, 5.972, 6.198], [6.051, 10.086, 6.017], [2.146, 7.092, 11.913], [1.399, 1.791, 9.353], [4.785, 4.361, 5.294], [3.822, 0.844, 12.629], [1.896, 4.411, 9.845], [4.377, 1.907, 11.563], [0.298, 0.598, 9.443], [9.567, 6.902, 5.65], [9.975, 3.432, 10.008], [7.038, 9.35, 11.886], [7.911, 6.362, 11.218], [9.976, 4.324, 5.618], [4.895, 9.647, 8.338], [7.15, 6.618, 8.251], [6.222, 2.207, 5.457], [1.936, 2.156, 14.364], [0.991, 6.993, 13.056], [7.487, 4.775, 5.184], [0.604, 3.731, 7.742], [3.409, 4.463, 6.177], [5.507, 8.925, 7.02], [6.265, 3.812, 5.743], [6.437, 3.634, 11.049], [3.227, 8.212, 12.282], [0.049, 7.833, 8.039], [7.601, 2.639, 10.496], [2.859, 7.511, 6.638], [9.347, 5.69, 11.571], [9.984, 9.557, 6.039], [8.033, 10.296, 12.656], [9.77, 0.587, 6.531], [8.404, 3.978, 22.177], [1.412, 9.229, 22.184], [6.655, 10.642, 22.662], [3.155, 1.583, 24.191], [8.672, 2.958, 18.151], [1.295, 9.257, 20.025], [1.512, 3.681, 20.012], [4.906, 2.73, 23.765], [0.875, 10.382, 18.371], [7.16, 5.918, 14.292], [3.16, 9.274, 24.142], [9.904, 1.369, 18.753], [1.736, 10.57, 15.828], [1.408, 6.507, 22.374], [6.658, 6.833, 24.186], [7.515, 8.098, 18.786], [6.656, 5.392, 22.661], [1.407, 3.979, 22.18], [1.651, 5.316, 18.574], [4.91, 3.976, 22.178], [3.156, 10.642, 22.666], [8.315, 10.58, 18.562], [8.406, 9.227, 22.18], [6.936, 9.514, 17.176], [-0.342, 6.833, 24.189], [4.905, 1.255, 22.377], [6.657, 1.584, 24.187], [4.938, 7.407, 19.486], [1.058, 2.17, 16.213], [8.616, 5.451, 18.606], [8.406, 2.73, 23.762], [3.158, 4.025, 24.136], [1.375, 10.274, 13.123], [1.409, 7.978, 23.766], [1.407, 1.257, 22.376], [-0.344, 1.585, 24.189], [3.158, 6.831, 24.187], [1.973, 5.584, 15.241], [6.904, 5.423, 16.904], [-0.375, 2.678, 20.299], [-0.343, 10.644, 22.665], [3.157, 5.392, 22.66], [8.628, 4.258, 16.631], [-0.386, 10.521, 20.528], [4.896, 3.57, 20.04], [4.858, 9.371, 19.982], [6.781, 5.352, 20.45], [2.427, 7.627, 19.792], [0.76, 8.08, 17.781], [4.908, 7.979, 23.762], [1.407, 2.73, 23.764], [-0.344, 9.275, 24.14], [6.592, 6.323, 18.671], [4.804, 5.088, 18.607], [6.721, 2.783, 20.197], [8.407, 1.254, 22.374], [-0.107, 6.412, 18.792], [4.905, 9.227, 22.178], [8.425, 9.31, 20.103], [3.086, 10.197, 20.464], [4.908, 6.504, 22.372], [0.653, 8.249, 15.225], [6.654, 9.276, 24.137], [10.066, 0.881, 16.616], [6.657, 4.026, 24.138], [5.07, 4.498, 15.5], [-0.346, 4.026, 24.136], [-0.344, 5.394, 22.662], [8.407, 7.979, 23.765], [8.408, 6.506, 22.375], [6.612, 10.116, 20.62], [8.376, 3.862, 20.066], [0.304, 9.474, 16.665], [0.534, 6.398, 14.899], [2.642, 0.493, 14.035], [4.292, 1.753, 15.255], [5.836, 6.125, 15.343], [3.414, 6.861, 17.219], [8.288, 1.446, 14.212], [3.198, 5.1, 20.545], [5.336, 9.921, 18.194], [1.357, 7.38, 10.508], [10.061, 7.976, 20.033], [6.182, 7.74, 16.438], [9.987, 9.108, 12.565], [9.817, 5.239, 14.03], [5.262, 2.665, 17.805], [10.143, 3.335, 15.728], [10.037, 6.019, 16.485], [3.34, 6.321, 18.843], [7.305, 3.153, 15.544], [6.619, 0.738, 16.136], [-0.179, 5.22, 20.474], [5.695, 2.363, 16.139], [4.688, 7.091, 14.189], [1.101, 2.638, 18.172], [9.069, 9.104, 16.491], [3.192, 2.604, 20.065], [3.782, 9.53, 14.504]]}, "run_times": ["melt and quench of 2 cells with the learned potential PET-MAD, 64 runs (171 atoms): 2,325 to 6,696 s each on 4 vCPUs (AMD EPYC, Intel Xeon).", "r²SCAN relaxation, 127 runs (171 atoms): 141 to 1,203 s each on 16 vCPUs (AMD EPYC, Intel Xeon).", "HSE06 single point, 4 runs (171 atoms): 728 to 1,085 s each on 16 vCPUs (AMD EPYC, Intel Xeon)."]}